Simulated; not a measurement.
{"formula": "MgHgTe2", "space_group": "I-42d", "property": "lattice thermal conductivity", "of": {"temperature_K": 600}, "method": {"name": "the phonons' Boltzmann equation with three-phonon, four-phonon and isotope scattering, and wave-like tunnelling between branches, on forces from r²SCAN+rVV10", "program": "The DFT code, phono3py 4.13 and FourPhonon 1.3, with our own scripts for the force constants", "known_error": "In our tests near 300 K, some in PBEsol, crystals that were too anharmonic for this method or had imaginary modes came out at 0.3 to 4 times the measured value."}, "notes": ["Mg and Hg are ordered here on sites with like surroundings, over which a real sample may mix them at random. The conductivity is the ordered model's. Scattering by disorder is left out, so the disordered alloy's may be several times lower, above all where it mixes unlike masses.", "Wavevectors q are in the reciprocal axes of the conventional cell.", "The values leave out spin–orbit coupling.", "The remaining notes are on the crystal's structure and ground state.", "The gap in r²SCAN+rVV10 is typically 20 to 30% too narrow, by our tests.", "With spin–orbit coupling a gap in r²SCAN+rVV10 is usually too narrow, so it needn't be nearer the real one than the gap without."], "caution": "Some of these results are doubtful; see the notes after them.", "structure": {"cell": {"a": 6.464, "c": 13.029}, "sites": [["Mg", "4a", 0, 0, 0], ["Hg", "4b", 0, 0, 0.5], ["Te", "8d", 0.2431, 0.25, 0.125]], "relaxed_in": "r²SCAN+rVV10", "starting_structure": "a calculated one from the Alexandria database"}, "values": {"conductivity_W_per_m_K": null}, "ground_state": {"method": "r²SCAN+rVV10", "program": "dft", "energy_above_hull_meV_per_atom": 15, "magnetic_order": "none"}, "notes_on_the_results": {"notes": ["The conductivity isn't settled, since in displacements as large as thermal motion's at 600 K the cubic forces are 37.3% of the harmonic ones, and we trust force constants of the lattice at rest only up to 30%. The fitted force constants give no imaginary phonon.", "Its phonons' widths are on average 12.9% of their frequencies, where we trust this perturbation theory only up to 8%. Without four-phonon scattering, whose calculated rates are unsure once they are so high, the mean width would be 7.1%. The solution itself came to 0.34 W/(m K), as a mean over directions. That and the figures below may be far off, and count as no values. In our tests, crystals that were too anharmonic mostly came out at 0.4 to 0.9 times their measured conductivities, but CuI at 4 times. The force constants were fitted to the forces in 140 randomly displaced supercells, with Born charges found by perturbation theory with r²SCAN.", "By direction, the solution came to 0.33 W/(m K) in the plane of a and b, and 0.36 along c.", "The heat capacity is 1.20 MJ/(m³ K). In displacements as large as classical thermal motion's, the cubic forces are 37% of the harmonic ones. The strongest bonds set that figure, which says little of a loosely held atom. Over all the modes, most of which carry little heat, the phonons' widths are on average 12.9% of their frequencies, and would be 7.1% without four-phonon scattering. Four-phonon collisions make 48% of the scattering of those that carry the heat.", "Half of the heat is carried by phonons below 15 cm⁻¹, and nine tenths below 74, in a spectrum that reaches 269 and whose widest gap runs from 137 to 240. Half is carried by free paths of over 8.6 nm, in modes that hold 0.41% of the heat capacity. Half is carried by phonons that are faster than 1.5 km/s, and half by those that live longer than 7.4 ps. These medians follow whichever modes still carry the heat, so more scattering can raise them.", "By frequency, in steps of 10 cm⁻¹ from zero, the shares of the heat are 27, 28, 7, 9, 4, 4, 8, 6, 2 and 2%, with 3% above 100. By branch, counted from the lowest at each wavevector, the first 6 carry 30, 21, 10, 4, 5 and 5%, and the other 18 together 26%.", "These are the 8 modes with the largest shares of the heat on this mesh of 1,210 wavevectors, each with its number of equivalent wavevectors, its frequency, speed and lifetime, and their joint share: branch 1 at q = (1/11, 0, 0), ×4, 7 cm⁻¹, 1.5 km/s, 85 ps, 8.0%; branch 2 at q = (1/11, 0, 0), ×4, 8 cm⁻¹, 1.5 km/s, 63 ps, 5.8%; branch 1 at q = (1/11, 0, 1/5), ×8, 8 cm⁻¹, 1.1 km/s, 53 ps, 4.3%; branch 1 at q = (0, 0, 1/5), ×2, 8 cm⁻¹, 1.5 km/s, 65 ps, 3.5%; branch 2 at q = (0, 0, 1/5), ×2, 8 cm⁻¹, 1.5 km/s, 65 ps, 3.5%; branch 3 at q = (1/11, 0, 0), ×4, 14 cm⁻¹, 2.8 km/s, 11 ps, 3.4%; branch 3 at q = (0, 0, 1/5), ×2, 15 cm⁻¹, 2.7 km/s, 19 ps, 3.2%; branch 2 at q = (1/11, 0, 1/5), ×8, 12 cm⁻¹, 1.6 km/s, 17 ps, 3.2%. The modes nearest Γ also stand for the longer waves that the mesh misses, so their shares, and those of the lowest frequencies, depend on the mesh. The four-phonon rates are sampled at random, so the lifetime and share of a mode that is scattered mostly that way can be far off.", "It would be 87% higher without four-phonon scattering, the same with one isotope of each element, and the same by relaxation times. Tunnelling between modes gives 35% of it, or 0.12 W/(m K), which is left out of the shares of the heat above. Our own correction for the longest sound waves, which phono3py's mesh samples poorly, gives 11% of the conductivity. In grains of 100 nm, whose walls scatter every phonon, it is 0.29 W/(m K), or 85% as much. Of the heat in those grains, tunnelling aside, half is carried below 27 cm⁻¹ and nine tenths below 79, and the lowest three branches carry 49%. With the bulk crystal's tunnelling, the conductivity within such a grain is 0.28 W/(m K) along a, 0.28 along b and 0.30 along c. Tunnelling isn't calculated again for the mean values without four-phonon scattering, with one isotope of each element and in grains, but is held at 0.12 W/(m K).", "By the fitted force constants, the lowest optical mode at Γ is 23 cm⁻¹, moving the atoms mostly perpendicular to c, with 71% of its kinetic energy on Hg and 26% on Te; and the lowest mode of the waves that double the cell, at the zone-boundary point q = (0, 0, 1), is 17 cm⁻¹, moving the atoms mostly perpendicular to c, with 76% of its kinetic energy on Hg and 24% on Te. Under 40 cm⁻¹ the fit can be off by tens of cm⁻¹, and can hide a weak instability.", "At 600 K its phonons are strongly damped. Heat then also shifts their frequencies, which is left out, and can change the value by a third or more.", "A separate calculation of its harmonic spectrum, by frozen waves, found no imaginary mode at its own wavevectors."]}, "run_times": {"this_property": ["Drawing of randomly displaced supercells: 1 s on 4 vCPUs (AMD EPYC).", "r²SCAN+rVV10 single point, 110 runs: from 9 s (40 atoms, 4 k-points) to 26 s (40 atoms, 12 k-points) on 16 vCPUs (AMD EPYC), summing to 25 min.", "r²SCAN+rVV10 single point, 34 runs: from 14 s (24 atoms, 6 k-points) to 27 s (24 atoms, 2×2×2 k-mesh) on 4 vCPUs (AMD EPYC), summing to 12 min.", "r²SCAN DFPT permittivity and Born charges with their ground state (8 atoms, 75 k-points, further k-points of its own for the field's response): 27 s on 16 vCPUs (AMD EPYC).", "phono3py and FourPhonon, phonon Boltzmann transport with three-phonon scattering and randomly sampled four-phonon processes, after a fit of force constants to given forces (8 atoms, 1,210 three-phonon q-points): 2.4 min on 16 vCPUs (AMD EPYC).", "Together these used 8.3 vCPU-hours."]}}